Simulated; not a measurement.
{"formula": "YScPd", "space_group": "Pnma", "property": "phonon-limited electrical resistivity", "method": {"name": "Harmonic phonons and their coupling to the electrons by linear response in r²SCAN, without spin–orbit coupling, and then the Boltzmann equation, whose result our own script scales to the converged plasma energy", "program": "our DFT code", "known_error": "In our tests it gave 0.35 to 1.6 times the measured resistivities of 37 compounds, and typically 0.85 times."}, "notes": ["Y and Sc are ordered here on sites with like surroundings, over which a real sample may mix them at random. The resistivity is the ordered model's. Scattering by disorder is left out, and can far outweigh the phonons', so the disordered alloy's may be many times higher.", "The mesh of phonons stands for a supercell 13 Å wide. The electrons' smearing of 0.4 eV, with which the phonons were calculated, can hide a weak charge-density wave. For the sums over the Fermi surface, the phonons and their coupling were interpolated onto a much denser mesh.", "The resistivity that is given without an axis is the inverse of the conductivity's mean over directions, the mean free path is a mean too, and the plasma energy a root mean square.", "The mean free path isn't scaled to the converged plasma energy, and its convergence with the mesh for the Fermi surface wasn't checked. With an eighth of the points on the mesh for the Fermi surface, the resistivity comes out within 1%, and the wire's differs by under 1%. The full mesh's density of states is within 3% of the converged one. The phonons' own mesh wasn't refined. At q = (0, 0, 0.5), q = (0, 0.5, 0.5), q = (0.5, 0, 0.5) and q = (0.5, 0.5, 0.5) in the reciprocal axes of the cell that is given, where a distortion would double the primitive cell, the phonons are merely interpolated, so an instability there could be missed.", "In our tests on 20 superconductors, λ in r²SCAN was typically 1.5 times the value inferred from experiment."], "caution": "Some of these results are doubtful; see the notes after them.", "structure": {"cell": {"a": 6.956, "b": 4.712, "c": 8.386}, "sites": [["Y", "4c", 0.0207, 0.25, 0.1762], ["Sc", "4c", 0.1387, 0.25, 0.5765], ["Pd", "4c", 0.2568, 0.25, 0.903]], "relaxed_in": "r²SCAN", "starting_structure": "a guess, made by putting other elements into another crystal's structure, and relaxing or resizing it with learned potentials"}, "values": {"resistivity_300K_microohm_cm": 110, "resistivity_by_axis_300K_microohm_cm": {"a": 190, "b": 75, "c": 130}, "resistivity_rise_300K_percent_per_K": 0.35, "resistivity_77K_microohm_cm": 22, "resistivity_of_8nm_wire_along_best_of_three_axes_300K_microohm_cm": 90, "current_weighted_mean_free_path_300K_nm": 2.1, "drude_lifetime_300K_fs": 8.8, "electronic_thermal_conductivity_by_wiedemann_franz_300K_W_per_m_K": 6.4, "plasma_energy_eV": 2.2, "plasma_energy_by_axis_eV": {"a": 1.8, "b": 2.7, "c": 2.0}, "root_mean_square_fermi_speed_1e6_m_per_s": 0.21, "states_of_both_spins_at_fermi_level_per_eV_per_atom": 0.99, "electron_phonon_coupling_lambda": 0.46, "transport_electron_phonon_coupling": 0.46, "phonon_energy_below_which_half_of_the_transport_coupling_lies_meV": 11, "phonon_energy_below_which_half_of_the_resistivity_at_77K_lies_meV": 9.7}, "ground_state": {"method": "r²SCAN", "program": "our DFT code", "energy_above_hull_meV_per_atom": 0, "magnetic_order": "none"}, "notes_on_the_results": {"notes": ["The density of states is averaged over much less than 0.1 eV, and a mean over that range differs from it.", "In μΩ cm, the resistivity is 1207 times the transport coupling, λ_tr, over the square of the plasma energy in eV, times 0.97 for how fully 300 K excites the phonons, and times 1.02 for the rest: the current favours the states that scatter least, and the bands change within kT of the Fermi level. The rise with temperature and the value at 77 K are by Ziman's formula, which at 77 K lay 10 to 80% above the full Boltzmann equation in our tests.", "The mean free path is so short that a real crystal's resistivity would begin to saturate, below the value given. The wire is a square one along b, the best of three directions at right angles, whose walls scatter every electron diffusely. Wires in other directions may differ: in our two tests on cubic metals, they gave up to 7% more in NiAl, and about twice as much in ReO₃.", "The remaining notes are on the crystal's structure and ground state.", "An estimate puts this formula's other structure higher. It rests on a stored DFT result in VASP's r²SCAN, shifted by a fit to the scale of our DFT code's r²SCAN. Only the shift depends on a structure that a learned potential relaxed."]}, "run_times": {"this_property": ["Our DFT code, r²SCAN single point (12 atoms, 54 k-points): 20 s on 4 vCPUs (Intel Xeon).", "Our DFT code, r²SCAN single point (12 atoms, 320 k-points): 15 s on 16 vCPUs (Intel Xeon).", "Our DFT code, r²SCAN relaxation (12 atoms, 144 k-points, 2 steps): 13 s on 16 vCPUs (Intel Xeon).", "Our DFT code, r²SCAN DFPT electron–phonon coupling with its ground state, Boltzmann resistivity and Eliashberg equations (12 atoms, 216 k-points, 8-point q-mesh, 4,096-point fine k- and q-mesh): 77 min on 60 vCPUs (Intel Xeon).", "Together these used 77 vCPU-hours."]}}